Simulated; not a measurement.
{"formula": "BaRhS2", "space_group": "Cmcm", "property": "relaxed structure and formation energy", "method": {"name": "r²SCAN+rVV10", "program": "dft", "known_error": "On compounds with a large volume per atom in our tests, it missed measured formation enthalpies by 0.06 eV per atom and volumes by 1.7% on average. Its competing phases and elements may have used any of our builds. Put on one zero, their energies agreed within 0.13 meV per atom in nine of ten, but about one magnetic run in fifty ended in another state."}, "notes": ["A learned potential took the relaxation's first steps, and DFT finished it. No distortion of lower symmetry was looked for, except any that an order of spins or orbitals brings, so the crystal may be unstable against one.", "The hull is built from a list of measured and predicted phases of these elements, in the same method. Most of those were relaxed by a learned potential and then loosely by DFT, which in a few left the potential's cell as it was.", "In our tests the cohesive energies of 22 transition metals missed by 0.4 eV per atom on average, and a compound carries its elements' errors in proportion.", "The states at the Fermi level are averaged over about 0.1 eV.", "The formation energy is relative to bcc Ba, fcc Rh and orthorhombic S₈."], "caution": "Some of these results are doubtful; see the notes after them.", "structure": {"cell": {"a": 6.725, "b": 10.755, "c": 5.404}, "sites": [["Ba", "4c", 0, 0.3501, 0.25], ["Rh", "4a", 0, 0, 0], ["S", "8g", 0.2352, 0.0992, 0.25]], "relaxed_in": "r²SCAN+rVV10", "before_relaxation": {"source": "a calculated one from the Alexandria database", "space_group": "Cmcm", "cell": {"a": 6.737, "b": 10.899, "c": 5.517}, "sites": [["Ba", "4c", 0, 0.3491, 0.25], ["Rh", "4a", 0, 0, 0], ["S", "8g", 0.2349, 0.0979, 0.25]]}}, "values": {"formation_energy_eV_per_atom": -1.405, "energy_above_hull_meV_per_atom": 112, "cohesive_energy_eV_per_atom": 4.96, "band_gap_eV": 0.0, "states_at_fermi_level_per_eV_per_atom": 0.46, "unenhanced_sommerfeld_coefficient_mJ_per_K2_per_mol_of_atoms": 1.08, "density_g_per_cm3": 5.17, "volume_Å3_per_atom": 24.43, "magnetic_order": "ferromagnetic", "kind_of_order_is_decided_in_this_method": false, "net_moment_μB_per_formula_unit": 0.34, "dimensions_of_bonding": 3, "is_polar": false, "nearest_neighbours_Å": {"Rh–S": 2.34, "Ba–S": 3.13}, "neighbours": {"Ba": "8 S (2 at 3.13, 2 at 3.22 and 4 at 3.28 Å) [distorted BaS₈ cube]", "Rh": "4 S at 2.34 Å and 2 Rh at 2.70 Å [RhS₄ square, angles 85 to 95°]", "S": "2 Rh at 2.34 Å (71° apart) and 4 Ba (1 at 3.13, 1 at 3.22 and 2 at 3.28 Å)"}, "shortest_distances_of_other_pairs_Å": {"Ba–Rh": 3.97}, "lowest_mixture_of_other_formulas": [{"formula": "BaS", "space_group": "Fm-3m", "share_of_atoms": 0.5, "formation_energy_eV_per_atom": -2.448, "structure_is_from": "the Materials Project"}, {"formula": "Rh17S15", "space_group": "Pm-3m", "share_of_atoms": 0.348, "formation_energy_eV_per_atom": -0.563, "structure_is_from": "the Materials Project"}, {"formula": "Rh3S4", "space_group": "C2/m", "share_of_atoms": 0.152, "formation_energy_eV_per_atom": -0.633, "structure_is_from": "the Materials Project"}], "energy_above_that_mixture_meV_per_atom": 112}, "notes_on_the_results": {"notes": ["Through its 8 S, Ba shares faces with 2 Ba, edges with 6 Ba and 6 Rh, and corners with 4 Ba and 4 Rh. Through its 4 S, Rh shares edges with 6 Ba and 2 Rh, and corners with 4 Ba.", "Another structure of this formula, one built by analogy in space group P4/nmm, lies 21 meV per atom above the crystal.", "The magnetic order is undecided, since the lowest states are too close to rank with confidence. DFT often gives a metal weak moments that the real one lacks, so this one's may not be real."]}, "run_times": {"relaxation_and_ground_state": ["The learned potential PET-MAD, first guess at the structure, which DFT may not use (8 atoms): 13 s on 4 vCPUs (Intel Xeon).", "r²SCAN+rVV10 single point, 6 runs (8 atoms): from 12 s (160 k-points, light settings) to 24 s (192 k-points, spin-polarised, light settings) on 4 vCPUs (Intel Xeon), summing to 1.9 min.", "r²SCAN+rVV10 single point, 14 runs: from 6 s (8 atoms, 160 k-points, spin-polarised, light settings) to 89 s (32 atoms, 60 k-points, spin-polarised, light settings) on 16 vCPUs, summing to 3.8 min.", "r²SCAN+rVV10 relaxation, 5 runs: from 12 s (8 atoms, 512 k-points, 4 steps) to 48 s (16 atoms, 108 k-points, spin-polarised, 4 steps) on 16 vCPUs, summing to 2.3 min.", "r²SCAN+rVV10 single point with band energies (8 atoms, 512 k-points, bands at 200 k-points, spin-polarised): 18 s on 16 vCPUs (AMD EPYC).", "Together these used 1.8 vCPU-hours."]}}